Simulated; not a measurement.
{"formula": "Cs2LiEuBr6", "space_group": "Fm-3m", "property": "refractive index and optical absorption", "method": {"name": "r²SCAN+rVV10 by independent particles, moved to HSE06's gap, without excitons, local fields, phonons or spin–orbit coupling", "program": "dft", "known_error": "We have no test on magnets, and in our tests on 54 other crystals with direct gaps over 1.2 eV, it missed the refractive index measured below the gap by 3% on average."}, "notes": ["Spin–orbit coupling, which is left out, splits a partly filled f shell, and may change the gap and this spectrum markedly.", "The onsets share the error of HSE06's gap. We have no test on trivalent europium, whose empty 4f level may set the gap, and in our tests on three chalcogenides of divalent europium, whose gaps start from 4f levels, HSE06 was 1 to 1.5 eV narrower than the measured gap.", "The remaining notes are on the crystal's structure and ground state.", "r²SCAN puts Eu's filled 4f levels too high, which narrows the gap of a compound of divalent Eu or closes it, and its volume can be 5% too small. It also binds trivalent Eu too weakly, by about 0.6 eV for each Eu atom beyond its usual error, in our test against measurement.", "Beside the open 4f shell of trivalent Ce, Eu or Yb, the gap in r²SCAN+rVV10 usually opens at the 4f levels, and was 4 to 8 times too narrow in our tests on five oxides.", "r²SCAN+rVV10 can choose the wrong magnetic order, or give one to a crystal that really has none."], "caution": "Some of these results are doubtful; see the notes after them.", "values": {"refractive_index_at_long_wavelengths": 1.96, "electronic_permittivity": 3.84, "refractive_index_at_589_nm": 1.57, "abbe_number": null, "onset_of_direct_absorption_at_1_per_μm_eV": 1.44, "onset_above_band_gap_eV": 0.04, "onset_of_direct_absorption_at_10_per_μm_eV": 1.71, "direct_absorption_at_589_nm_per_μm": 11, "efficiency_of_an_ideal_solar_cell_0.5_μm_thick_by_direct_absorption_percent": 31.5}, "structure": {"cell": {"a": 11.042}, "sites": [["Cs", "8c", 0.25, 0.25, 0.25], ["Li", "4a", 0, 0, 0], ["Eu", "4b", 0.5, 0.5, 0.5], ["Br", "24e", 0.2439, 0, 0]], "relaxed_in": "r²SCAN+rVV10", "starting_structure": "a guess, made by putting other elements into another crystal's structure, and relaxing or resizing it with learned potentials"}, "ground_state": {"method": "r²SCAN+rVV10", "program": "dft", "energy_above_hull_meV_per_atom": 0, "magnetic_order": "antiferromagnetic"}, "notes_on_the_results": {"notes": ["Every transition is moved up by 1.24 eV, which makes the least direct gap 1.41 eV, as in HSE06. That is also its band gap, to within 0.02 eV.", "The transition across r²SCAN+rVV10's least direct gap is forbidden or nearly so: its Kane energy 2|p|²/m is under 0.01 eV. No transition at that point up to 3.0 eV higher has a mean Kane energy of 1 eV.", "The polarisations' onsets lie close together: their spread, from where one reaches 1 per μm to where all do, is 0.07 eV.", "Up to 8 eV, the mean ε₂, smoothed by 0.1 eV, has peaks of 2.5 at 1.9 eV and 2.6 at 6.8 eV.", "Light of 589 nm lies above the direct gap, so the index there is the real part of a complex one, which we haven't tested and which can change fast with the wavelength. The mean index doesn't rise from 656 nm to 486, where it is 2.00 and 1.64, so it has no Abbe number.", "Sunlight (AM1.5G) offers 32.7 mA/cm² above the band gap of 1.40 eV, of which a film 500 nm thick on a mirror, with no reflection at its front, absorbs 31.0. With only the radiative loss of a perfect absorber with that gap, a film's efficiency would be 31.5%. That is as uncertain as the absorption near the edge.", "The shift exceeds the gap that it corrects, so the strength of the absorption near the edge is uncertain. Where that absorption is strong, the index is uncertain too, even at long wavelengths. In a magnet one shift for all transitions is crude, and those within an ion's own shell, which colour many such crystals, are missing. Its magnetic order, with its orbitals, has less symmetry than the given structure, and so adds to any difference between polarisations. Domains, or warmth, would average that part out. r²SCAN+rVV10 misplaces the f levels of Eu, so the transitions from or to them are unreliable.", "The order of its spins splits polarisations that the given structure makes alike, so the spread of the onsets is unsure, and the birefringence may owe something to that order.", "The remaining notes are on the crystal's structure and ground state.", "Its Eu has a moment of about 6 μB, which marks it as trivalent, or nearly so. The real trivalent ion has no moment in its ground state, since its orbital moment, which is left out here, cancels its spin. r²SCAN+rVV10 also puts its one empty majority-spin 4f level at or just above the Fermi level, which closes any real gap or makes it far too narrow.", "In its magnetic order, a distortion strains the crystal by up to 1.3% and shifts atoms by up to 0.01 Å, which is averaged out in the structure that is given."]}, "run_times": {"this_property": ["HSE06 single point with band energies (40 atoms, 6 k-points, bands at 7 k-points, spin-polarised): 3.9 min on 32 vCPUs (Intel Xeon).", "r²SCAN+rVV10 single point with independent-particle optics (40 atoms, 36 k-points, 437 bands, k·p interpolation between the k-points, spin-polarised): 4.5 min on 16 vCPUs (AMD EPYC).", "r²SCAN+rVV10 single point with independent-particle optics (40 atoms, 36 k-points, 1 k-point for the optics, 101 empty bands, spin-polarised): 2.4 min on 16 vCPUs (AMD EPYC).", "Together these used 3.9 vCPU-hours."]}}